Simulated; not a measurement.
{"subject": "Segregation of N as an interstitial to the Σ5 (310)[001] symmetric tilt boundary of CuAl2 (θ phase)", "series": ["Guests as interstitials at the Σ5 (310)[001] symmetric tilt boundary of CuAl2 (θ phase), in which the guest changes", "N as an interstitial at the grain boundaries of CuAl2 (θ phase), in which the boundary changes"], "method": "Plane-wave PAW r²SCAN, at a cutoff of 510 eV, with no spin–orbit coupling, zero-point energy or entropy. The periodic cell has 168 sites and one guest for every 0.91 nm² of the boundary, 9.6 Å from its images. Its size is fixed, and its second boundary, whose atoms are held, is 13.4 Å away. The learned potential PET-MAD proposed forms at the boundary from 66 starts. r²SCAN relaxed 6 of those forms, mostly the likeliest to be lowest. The perfect crystal, in a cell of 96 sites, was searched likewise. Throughout, the perfect crystal included, the guest is an added atom. It may prefer another sort of site, which isn't compared here. A guest beside a vacancy wasn't tried, and a large one may lie lower there. Relaxations ran to 0.015 eV/Å, looser than the program's default, on 4 k-points with a Gaussian smearing of 0.25 eV. Each energy is a single point on 23 k-points, at a smearing of 0.15 eV, with a search for lower electronic states, extrapolated to no smearing. In those the program solves a few k-points and interpolates to the rest, which isn't its default, and the search's trials take a coarser mesh. The other cells' meshes are about as dense. The other methods are such single points on r²SCAN's lowest structures, scaled to their own volume of CuAl2: PBEsol (480 eV, lengths × 1.0011) and RPBE (480 eV, lengths × 1.0199). Neighbours are an element's atoms up to 1.25 times as far as its nearest. A Bader charge is left out where the program warned that the basins are ill-defined. A segregation energy is a form's energy less that of the guest's lowest form in the perfect crystal, so a negative one means that the boundary binds it. Whether the guest would dissolve or precipitate isn't tested.", "known_errors": "In our tests on 6 cases in conducting compounds, twice the area moved the lowest segregation energy by 0.03 eV on average (3% of the mean size, and at most 0.05 eV), and the change in the work of separation by 0.02 eV on average (2% of the mean size, and at most 0.03 eV). Harder searches on other potentials found a form over 0.05 eV lower, in the bulk or at the boundary, in 1 of 20 random cases, and on the faces in 1 of 20. The wider cells were of NiAl, RuAl and TiN, the searches were in those, ZrN and TaN, and neither had a silicide or an antisite. An added guest in a conducting compound has many forms. ", "lab_check": "Too few measurements could be compared to pass or fail our segregation energies in conducting compounds. Against the only one, a loosely measured free energy in NiAl, r²SCAN bound the guest too strongly, by 438% of the measured size.", "clean_boundary": {"method": "r²SCAN", "crystal": "θ phase", "sigma": 5, "disorientation_deg": 36.87, "energy_J_m2": 0.273, "excess_volume_A": 0.07, "work_of_separation_J_m2": 2.49, "roomiest_hole_radius_A": 1.96, "roomiest_hole_radius_in_the_bulk_A": 1.85, "repeat_in_coincidence_cells": 1, "found_by": "A search of 829 trials on interatomic potentials, ranked by the learned PET-MAD, varied the grains' slide, the boundary's number of atoms and its repeat, at the crystal's composition. r²SCAN relaxed the lowest candidates, and this is the lowest of those that ended soundly, or the simplest that ties with it."}, "in_the_perfect_crystal": [{"form": "interstitial", "r²SCAN": {"nearest_site_of_the_clean_cell_A": 1.8, "guest_to_neighbours_A": {"Al": [1.89, 1.89, 1.89, 1.89]}, "guest_Voronoi_volume_A3": 10.2, "largest_move_of_the_host_A": 0.15}}], "at_the_boundary": [{"form": "interstitial, 2.8 Å from the plane", "such_places_per_nm2": 8.78, "r²SCAN": {"nearest_site_of_the_clean_cell_A": 1.76, "guest_to_neighbours_A": {"Al": [1.88, 1.88, 1.89, 1.89]}, "guest_Voronoi_volume_A3": 10.3, "largest_move_of_the_host_A": 0.16, "segregation_energy_eV": -0.18}}, {"form": "interstitial, on the plane", "such_places_per_nm2": 4.39, "r²SCAN": {"nearest_site_of_the_clean_cell_A": 1.48, "guest_to_neighbours_A": {"Al": [1.83, 1.91, 1.91, 1.94]}, "guest_Voronoi_volume_A3": 10.6, "largest_move_of_the_host_A": 0.37, "segregation_energy_eV": -0.04}}, {"form": "interstitial, 0.9 Å from the plane", "such_places_per_nm2": 8.78, "r²SCAN": {"nearest_site_of_the_clean_cell_A": 1.76, "guest_to_neighbours_A": {"Al": [1.88, 1.89, 1.9, 1.91]}, "guest_Voronoi_volume_A3": 10.5, "largest_move_of_the_host_A": 0.51, "segregation_energy_eV": 0.32}}, {"form": "interstitial, 1.7 Å from the plane", "such_places_per_nm2": 8.78, "r²SCAN": {"nearest_site_of_the_clean_cell_A": 1.56, "guest_to_neighbours_A": {"Al": [1.85, 1.9, 1.91, 1.97], "Cu": [2.31]}, "guest_Voronoi_volume_A3": 9.5, "largest_move_of_the_host_A": 0.38, "guest_Bader_charge_e": -2.5, "segregation_energy_eV": 0.97}}, {"form": "interstitial, on the plane", "such_places_per_nm2": 4.39, "r²SCAN": {"nearest_site_of_the_clean_cell_A": 1.49, "guest_to_neighbours_A": {"Al": [1.86, 1.95, 1.95, 1.96], "Cu": [2.05]}, "guest_Voronoi_volume_A3": 9.1, "largest_move_of_the_host_A": 0.52, "guest_Bader_charge_e": -2.42, "segregation_energy_eV": 1.23}}], "lowest_form": {"segregation_energy_eV": {"r²SCAN": -0.18, "PBEsol": -0.16, "RPBE": -0.17}, "agreement": "The methods agree on the sign. In r²SCAN, PBEsol and RPBE the boundary binds the guest. They span 0.02 eV, or 11% of the largest."}, "cohesion": {"method": "The cell is parted at a cut whose work is within 3% of the least that was found for the clean boundary, by 13 Å of vacuum, with a dipole correction, and relaxed. The change in the work of separation is the guest's energy on the faces less that in its lowest form at the boundary (Rice and Wang's measure), so a positive one strengthens it and a negative one embrittles it. This is ideal brittle parting, with no plasticity, and it matters only as far as the guest gathers there. r²SCAN relaxed 4 of the potential's forms on the faces.", "lab_check": "Too few measurements could be compared to pass or fail our changes to cohesion in conducting compounds. r²SCAN had the right sign for 0 of 2 guests that mechanical tests find to strengthen NiAl's boundaries, or for 2 of 2 with the guest left where the cut finds it. No other compound was checked.", "with_the_guest_in_its_lowest_form_on_or_just_under_either_face": {"form": "added, 0.8 Å beneath the outermost plane of a face that ends in Al and Cu, though open to the vacuum", "r²SCAN": {"guest_to_neighbours_A": {"Al": [1.87, 1.88, 1.93, 1.96]}, "largest_move_of_the_host_A": 1.7, "guest_Bader_charge_e": -2.55, "change_in_work_function_eV": -0.02, "segregation_energy_eV": -0.53}, "change_in_work_of_separation_eV_per_guest": {"r²SCAN": -0.35, "PBEsol": -0.34, "RPBE": -0.27}, "at_this_coverage": {"r²SCAN": {"J_m2": -0.06, "percent_of_the_clean_work": -2.5}}, "agreement": "The methods agree on the sign. In r²SCAN, PBEsol and RPBE it lowers the work of separation of the boundary. They span 0.08 eV, or 23% of the largest."}, "with_the_guest_left_where_that_cut_finds_it": {"form": "added, 0.7 Å beneath the outermost plane of a face that ends in Al and Cu, though open to the vacuum", "r²SCAN": {"guest_to_neighbours_A": {"Al": [1.87, 1.87, 1.93, 1.96]}, "largest_move_of_the_host_A": 1.67, "guest_Bader_charge_e": -2.55, "change_in_work_function_eV": -0.02, "segregation_energy_eV": -0.49}, "change_in_work_of_separation_eV_per_guest": {"r²SCAN": -0.31, "PBEsol": -0.29, "RPBE": -0.22}, "at_this_coverage": {"r²SCAN": {"J_m2": -0.05, "percent_of_the_clean_work": -2.2}}, "agreement": "The methods agree on the sign. In r²SCAN, PBEsol and RPBE it lowers the work of this parting, which isn't the easiest. They span 0.09 eV, or 29% of the largest."}}, "structure": {"about": "The lowest form at the boundary, relaxed in r²SCAN, in Å, from the guest outwards. The boundary is normal to z.", "cell": [[9.599, 0.0, 0.0], [-2.4, 9.489, 0.0], [0.0, 0.0, 26.702]], "atoms": "N 0.00 0.00 0.00; Al 1.16 1.33 0.64; Al -1.16 -0.67 1.31; Al 1.16 -1.29 -0.74; Al -1.13 0.68 -1.35; Cu 0.04 -2.93 0.87; Cu -0.01 0.93 2.94; Cu 0.01 2.95 -1.01; Cu 0.02 -0.92 -3.00; Al -1.22 -2.66 -1.44; Al -1.24 2.75 1.37; Al 1.25 1.39 -2.74; Al 1.22 -1.47 2.88; Cu 2.38 -2.78 0.84; Cu -2.40 -2.79 0.82; Cu 2.38 0.87 2.81; Cu -2.40 0.89 2.81; Cu -2.37 2.83 -0.96; Cu 2.40 2.84 -0.97; Cu -2.37 -0.90 -2.89; Al -3.60 -1.17 -0.68; Al -3.60 1.21 0.59; Cu 2.40 -0.87 -2.89; Al 3.63 -0.62 1.20; Al 3.62 0.62 -1.24; Al 1.20 3.14 2.85; Al -1.21 -3.25 2.84; Al 1.20 -4.35 -0.81; Al 3.62 -2.54 -1.38; Al 1.22 -3.14 -3.20; Al -3.60 1.33 -2.64; Al 3.61 2.63 1.32; Al -1.16 3.13 -3.25; Al 1.21 4.49 0.55; Al -1.23 -0.62 4.48; Al -1.16 0.74 -4.49; Al -3.62 -1.46 2.84; Al -1.21 2.65 4.38; Al -1.19 -2.49 -4.55; Al 1.23 4.52 -2.57; Al 1.24 -0.62 -5.18; Al 1.22 1.22 5.11; Al 1.16 -4.43 2.92; Al -3.62 3.12 2.86; Cu 0.02 -2.80 4.85; Cu -4.80 0.88 2.84; Al 3.59 -3.32 2.84; Cu -4.80 2.85 -0.96; Cu 4.84 -2.82 0.86; Cu 4.82 -0.90 -2.91; Al -3.59 -4.38 -0.79; Al -3.58 -3.14 -3.19; Al -3.61 4.44 0.57; Al 3.59 -0.61 4.47; Al 3.61 3.14 -3.23; Al 3.63 0.73 -4.48; Al 1.24 2.56 -5.12; Cu 2.37 -2.80 4.83; Cu -2.44 -2.81 4.83; Al 3.60 2.61 4.35; Al -3.57 4.42 -2.58; Al -3.57 -0.62 -5.14; Al 3.62 -2.46 -4.52; Al -3.60 1.20 5.08; Al -3.60 -4.44 2.86; Al 1.21 -1.18 6.36; Al -3.56 2.52 -5.07; Cu 0.03 -4.73 -4.80; Cu 0.04 1.01 -6.75; Al 1.21 4.49 5.13; Al -1.19 0.63 6.92; Al -1.16 -1.24 -6.92; Al 1.24 -3.06 -6.33; Cu -2.37 -4.73 -4.80; Cu 2.43 -4.71 -4.81; Cu -2.36 1.01 -6.74; Cu 0.00 2.87 6.64; Cu 2.45 1.02 -6.75; Al -1.17 3.25 -6.47; Cu 4.82 -2.80 4.82; Al -3.59 -1.18 6.36; Cu -2.39 2.86 6.63; Al -1.20 -2.56 7.06; Cu 2.41 2.87 6.63; Al -3.59 4.48 5.11; Al 3.61 0.63 6.91; Al -3.56 -3.05 -6.32; Al 1.20 -4.37 6.46; Al 3.64 -1.25 -6.91; Al 3.65 3.25 -6.47; Cu 4.84 -4.71 -4.81; Cu -4.76 1.01 -6.74; Al 3.60 -2.56 7.05; Al 1.25 -0.60 -8.26; Al -1.16 -4.43 -7.02; Al 1.21 1.34 8.30; Al -3.60 -4.36 6.46; Cu 0.02 -0.89 8.57; Cu -4.79 2.87 6.63; Al 1.24 2.67 -8.29; Cu -2.38 -0.89 8.57; Cu 2.42 -0.89 8.57; Cu 0.02 -2.80 -8.54; Al -3.56 -0.60 -8.26; Al 3.64 -4.43 -7.02; Al -3.59 1.34 8.30; Al -1.16 1.26 -9.02; Cu -2.33 -2.80 -8.54; Cu 2.47 -2.80 -8.54; Al -3.56 2.67 -8.28; Al 1.22 4.50 8.22; Al 1.23 -3.14 8.84; Al -1.18 3.14 8.89; Al 3.64 1.26 -9.02; Cu 4.81 -0.89 8.56; Al -3.57 4.49 8.21; Al -1.16 4.50 -8.89; Al -3.57 -3.14 8.84; Al 3.62 3.14 8.89; Cu 4.82 -2.80 -8.54; Al -1.17 0.74 10.13; Al -1.18 -2.47 10.18; Al 3.64 4.50 -8.89; Al 1.24 0.75 -10.53; Al -1.16 -1.16 -10.53; Al 3.63 0.74 10.13; Al 1.24 -2.32 -10.53; Al 1.23 -0.61 10.80; Cu 0.05 3.00 -10.53; Al 1.24 2.54 10.72; Al 3.62 -2.47 10.18; Al -3.56 0.75 -10.53; Cu -2.36 3.00 -10.53; Al 3.64 -1.16 -10.53; Cu 2.44 3.00 -10.53; Al -3.56 -2.32 -10.53; Al -1.16 -4.15 -10.53; Al -3.58 -0.61 10.80; Cu 0.03 -4.72 10.45; Al -3.56 2.54 10.72; Cu -2.37 -4.72 10.45; Cu 2.43 -4.72 10.45; Al 3.64 -4.15 -10.53; Cu -4.75 3.00 -10.53; Al -1.16 1.26 -12.05; Al 1.24 -3.05 11.96; Cu 0.03 1.02 12.39; Cu 4.84 -4.71 10.45; Al -1.16 3.25 12.10; Al 3.64 1.26 -12.05; Cu -2.36 1.01 12.39; Cu 2.44 1.01 12.39; Al -1.16 -1.24 12.56; Cu 0.02 -2.80 -12.52; Al -3.56 -3.05 11.96; Al 1.24 -0.60 -12.80; Al -1.16 4.50 -12.17; Cu -2.33 -2.80 -12.52; Al 3.64 3.25 12.10; Cu 2.47 -2.80 -12.52; Al 1.24 2.67 -12.77; Al 3.64 -1.24 12.56; Al -3.56 -0.60 -12.80; Cu -4.76 1.02 12.39; Al -1.16 -4.43 12.66; Al 3.64 4.50 -12.17; Al -3.56 2.67 -12.77; Cu 4.82 -2.80 -12.52; Al 3.64 -4.43 12.66"}, "run_times": ["relaxations with the learned potential PET-MAD, which propose the guest's sites, 4 runs (96 to 168 atoms): 116 to 463 s each on 16 vCPUs (AMD EPYC, Intel Xeon).", "r²SCAN relaxation, 13 runs (96 to 169 atoms): 94 to 1,405 s each on 8 vCPUs (AMD EPYC, Intel Xeon).", "r²SCAN single point, with a search for lower electronic states, in the DFT code, 2 runs (96 to 97 atoms): 359 to 443 s each on 8 vCPUs (AMD EPYC).", "PBEsol stresses of the perfect crystal, for its lattice, in the DFT code (6 atoms): 51 s on 16 vCPUs (AMD EPYC).", "PBEsol single point, with a search for lower electronic states, in the DFT code, 2 runs (96 to 97 atoms): 176 to 186 s each on 8 vCPUs (AMD EPYC, Intel Xeon).", "RPBE stresses of the perfect crystal, for its lattice, in the DFT code (6 atoms): 49 s on 16 vCPUs (AMD EPYC).", "RPBE single point, with a search for lower electronic states, in the DFT code, 2 runs (96 to 97 atoms): 215 to 235 s each on 8 vCPUs (AMD EPYC).", "r²SCAN single point, with a search for lower electronic states, in the DFT code, 6 runs (168 to 169 atoms): 680 to 2,459 s each on 16 vCPUs (AMD EPYC, AMD EPYC 9755, Intel Xeon).", "PBEsol single point, with a search for lower electronic states, in the DFT code, 5 runs (168 to 169 atoms): 306 to 1,726 s each on 16 vCPUs (AMD EPYC, Intel Xeon).", "RPBE single point, with a search for lower electronic states, in the DFT code, 2 runs (168 to 169 atoms): 656 to 778 s each on 16 vCPUs (Intel Xeon).", "r²SCAN relaxation, 9 runs (168 to 169 atoms): 144 to 812 s each on 16 vCPUs (AMD EPYC, Intel Xeon).", "r²SCAN single point, with a search for lower electronic states, in the DFT code, in which at least one calculation stopped for want of memory, 4 runs: 106 to 383 s each on 16 vCPUs (AMD EPYC, Intel Xeon).", "r²SCAN single point, with a search for lower electronic states, in the DFT code, 4 runs (168 to 169 atoms): 771 to 1,495 s each on 32 vCPUs (AMD EPYC 9755, Intel Xeon).", "RPBE single point, with a search for lower electronic states, in the DFT code, in which at least one calculation stopped for want of memory, 3 runs: 132 to 346 s each on 16 vCPUs (AMD EPYC, Intel Xeon).", "RPBE single point, with a search for lower electronic states, in the DFT code, 2 runs (169 atoms): 30 to 37 s each on one H100.", "RPBE single point, with a search for lower electronic states, in the DFT code (168 atoms): 416 s on 32 vCPUs (Intel Xeon)."]}